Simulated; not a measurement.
{"material": "amorphous Zn₇₆Hf₂₄ oxide", "nominal_atomic_percent": {"Hf": 10.71, "O": 55.36, "Zn": 33.93}, "how_its_cells_were_made": "The learned potential PET-MAD-S 1.6 cooled 6 melts of about 102 atoms (starting temperature 3800 to 4300 K) at 84 to 95 K/ps, with its pressure corrected to DFT's, to 45% of their starting temperature, and then to 300 K in a few ps. VASP, in r²SCAN+rVV10 without spin, then relaxed each glass's atoms and volume at 0 K. Springs kept the hot anions from pairing. So fast a quench leaves more disorder than a real glass has, and the composition may really crystallise or unmix.", "cell": "Number 1 of 6. One cell's values scatter about the glass's.", "atoms_in_the_cell": {"Hf": 11, "O": 56, "Zn": 34}, "structure": {"method": "A learned potential's quench, last relaxed in r²SCAN+rVV10 by our DFT code.", "cubic_cell_side_angstrom": 10.814, "positions_angstrom": {"Hf": [[0.07, 4.23, 5.86], [1.07, 10.67, 2.13], [3.46, 5.35, 7.74], [7.47, 2.2, 5.74], [6.06, 3.96, 2.67], [7.14, 10.13, 7.79], [2.82, 6.1, 4.33], [0.16, 4.58, 2.45], [6.48, 0.25, 2.73], [5.25, 2.67, 8.31], [0.85, 9.84, 9.83]], "O": [[6.78, 5.99, 3.24], [3.73, 1.4, 9.16], [4.23, 4.75, 3.72], [2.18, 9.69, 0.5], [10.52, 8.26, 9.81], [0.73, 2.7, 6.9], [1.83, 6.46, 8.42], [0.37, 0.08, 5.86], [7.1, 3.34, 7.4], [5.73, 7.39, 0.39], [8.37, 8.56, 7.82], [9.77, 3.16, 9.4], [10.52, 0.01, 0.51], [3.7, 7.5, 2.96], [0.35, 8.52, 2.24], [9.96, 5.77, 3.71], [8.49, 8.02, 0.76], [10.69, 5.56, 0.48], [7.42, 6.04, 5.94], [2.56, 4.14, 9.21], [5.33, 9.73, 8.65], [4.85, 0.0, 3.89], [2.73, 6.78, 0.26], [4.23, 6.59, 5.81], [5.86, 1.15, 6.91], [2.02, 5.13, 5.96], [0.67, 3.47, 4.07], [5.31, 4.71, 8.64], [1.74, 5.72, 2.65], [3.09, 1.82, 4.79], [6.32, 9.15, 6.18], [6.11, 3.21, 4.74], [10.17, 5.94, 6.69], [4.46, 7.05, 8.39], [2.43, 1.28, 1.58], [6.72, 9.07, 2.87], [10.54, 0.8, 3.32], [2.23, 9.28, 8.56], [8.52, 0.9, 7.32], [10.62, 2.92, 1.39], [5.29, 10.59, 0.86], [7.59, 10.19, 9.84], [5.4, 4.79, 1.0], [9.04, 3.41, 5.46], [2.19, 10.01, 3.6], [3.88, 3.42, 7.0], [8.02, 0.75, 1.49], [5.47, 2.06, 2.29], [7.75, 0.59, 4.41], [6.59, 2.38, 9.79], [8.06, 3.62, 2.71], [3.53, 9.81, 6.3], [0.75, 0.95, 9.04], [7.9, 5.88, 9.39], [1.42, 7.66, 5.09], [9.21, 8.63, 4.88]], "Zn": [[8.84, 7.34, 6.44], [10.34, 7.46, 0.82], [2.08, 7.8, 1.74], [9.63, 10.55, 4.7], [6.68, 0.89, 10.81], [8.22, 2.41, 8.72], [4.13, 3.41, 5.13], [8.27, 5.01, 4.32], [2.0, 2.49, 8.45], [4.72, 8.29, 6.92], [7.03, 7.4, 1.89], [7.31, 8.92, 4.64], [3.99, 9.23, 3.53], [1.14, 1.66, 4.82], [10.49, 1.08, 7.39], [0.98, 6.96, 6.85], [5.74, 9.09, 10.42], [3.61, 10.53, 8.15], [6.0, 5.71, 10.17], [8.78, 9.94, 0.62], [3.61, 0.57, 0.2], [4.3, 6.34, 1.35], [3.03, 7.77, 9.44], [10.59, 7.64, 3.92], [9.34, 4.84, 10.09], [1.53, 5.44, 10.18], [5.82, 6.26, 4.87], [1.78, 9.59, 5.51], [10.68, 1.94, 10.59], [7.12, 5.27, 7.66], [3.69, 1.53, 2.97], [8.58, 7.77, 9.55], [9.2, 2.04, 2.43], [4.42, 0.58, 5.68]]}}, "density": {"method": "The volume that VASP's r²SCAN+rVV10 gave after the learned potential's quench.", "known_error": "It was 4% from the measured density (root mean square) in 45 oxide glasses and dense films.", "g_per_cm3": 6.67}, "thermal_conductivity": {"method": "Calculated by the harmonic theory of Allen and Feldman, in r²SCAN+rVV10 without spin, by our plane-wave PAW DFT code. That relaxed the cell's atoms again at its volume, to 0.003 eV/Å, and found its force constants by perturbation theory, at 500 eV and Γ. They were interpolated to 4×4×4 wavevectors, with the long-ranged forces of the Born charges. A mode's diffusivity sums its couplings to the others by the heat flux, and we gave that sum's delta function a Gaussian's standard deviation of 0.93 meV, which is four spacings of the lower half of the modes. The modes have Bose–Einstein statistics, and the structure is frozen at every temperature. Anharmonicity, the long free paths of sound waves, any electrons' heat and a film's interfaces are left out.", "known_error": "It usually reads low, and it failed its check on films. For about 55 bulk oxide glasses at room temperature, it gave a median 0.8 of the measured value, and 0.65 to 1.1 for eight in ten. About a quarter of those were measured as diffusivities, which we multiplied by our own heat capacities. For 19 oxide and nitride films the median was 0.8 too, but that range was 0.5 to 1.6, and it predicted the changes between one laboratory's films no better than assuming none. In–Zn and In–Ga–Zn oxides read 0.45 to 0.75, and no oxide of Hf or Zr could be checked. Other temperatures are nearly unchecked, and the cold values can be much lower still, as Si₃N₄'s was at 100 K.", "at_300_k_w_per_m_k": 0.703, "along_x_y_and_z_at_300_k_w_per_m_k": [0.722, 0.699, 0.69], "by_temperature_w_per_m_k": {"100 K": 0.414, "150 K": 0.528, "200 K": 0.608, "250 K": 0.664, "300 K": 0.703, "400 K": 0.751, "500 K": 0.777, "600 K": 0.792}}, "dielectric_response": {"method": "Perturbation theory in r²SCAN+rVV10 by our DFT code, on a shifted 2×2×2 mesh, with the ions' part from the harmonic modes at Γ. One soft mode can dominate that part in a cell.", "known_error": "These weren't themselves checked against measurements. In 356 oxide cells both constants were a median 2% above those of a method in VASP, whose static constant erred by about 25% against measured oxides. That one was 1.6 to 1.8 times too high for five of nine films with much La or Zr, and only 0.4 to 0.6 of the four highest measured constants, those of Nb₂O₅, SrTa₂O₆, LaLuO₃ and a bismuth borate.", "electronic_dielectric_constant": 4.07, "static_dielectric_constant": 16.8, "mean_born_charges_e": {"Hf": 4.77, "O": -2.22, "Zn": 2.11}}, "run_times": ["r²SCAN+rVV10 relaxation, perturbation theory with a field and Allen–Feldman sums in our DFT code (101 atoms): 719 s on 16 vCPUs (AMD EPYC)."]}